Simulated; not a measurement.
{"formula": "CsRb2PdF5", "space_group": "P4/mbm", "property": "phonon spectrum", "method": {"name": "harmonic phonons by finite displacements in r²SCAN", "program": "The DFT code for the forces and phonopy 4.13 for the interpolation, with our own scripts for the force constants and sums", "known_error": "In our tests of r²SCAN on insulators without moments, the highest optical frequency at Γ, without any longitudinal shift, was typically 1.3% from the measured one (91 crystals) and the entropy at 298 K 1.2% (62), with nine in ten within about 6 and 4%, but one soft polar mode was 30% too low."}, "notes": ["The force constants are from frozen waves at 6 distinct wavevectors, on a superlattice that is at least 12 Å across.", "The LO–TO splitting is from Born charges and ε∞ found by perturbation theory with r²SCAN.", "The optical frequencies at Γ are without the shift of the longitudinal modes.", "The sums over the modes are given whether or not the crystal survives to each temperature, and leave out anharmonicity and thermal expansion.", "An instability between the calculated wavevectors could be missed, as could a weak one to a uniform strain.", "The Debye temperature is that of a Debye spectrum with the same mean frequency, and can lie far from the usual one, which rests on the sound waves.", "The dispersion's lines are in the reciprocal axes of the conventional cell, and run from Γ up to the wave that doubles the primitive cell. A point with * is interpolated, which is least sure for the lowest branches, and can make a real mode imaginary. At ζ = 0 the longitudinal modes have their shift for that direction.", "The remaining notes are on the crystal's structure and ground state.", "In our tests on compounds of Rh, Ir, Pd, Pt or Au with oxygen or a halogen, the gap in r²SCAN was typically 30 to 50% narrower than HSE06's, which may itself be too wide."], "values": {"has_imaginary_modes": false, "highest_frequency_cm-1": 564, "optical_frequencies_at_gamma_cm-1": [38, 42, 51, 51, 60, 60, 71, 77, 77, 77, 79, 79, 80, 85, 85, 86, 88, 89, 89, 95, 102, 107, 107, 108, 108, 108, 120, 123, 131, 178, 178, 183, 188, 196, 196, 226, 229, 233, 233, 241, 241, 247, 247, 473, 473, 522, 523, 526, 527, 536, 536], "highest_longitudinal_frequency_at_gamma_cm-1": 564, "frequencies_at_zone_boundary_cm-1": {"X": [35, 35, 37, 37, 44, 44, 55, 55, 65, 65, 68, 68, 75, 75, 82, 82, 85, 85, 88, 88, 93, 93, 98, 98, 107, 107, 111, 111, 115, 115, 122, 122, 186, 186, 187, 187, 200, 200, 230, 230, 238, 238, 241, 241, 250, 250, 473, 473, 522, 522, 526, 526, 546, 546], "M": [37, 37, 45, 45, 50, 50, 52, 52, 53, 53, 63, 63, 72, 72, 79, 79, 87, 87, 97, 97, 97, 97, 103, 103, 106, 106, 107, 107, 109, 109, 115, 115, 180, 180, 186, 186, 203, 203, 235, 235, 240, 240, 241, 241, 250, 250, 473, 473, 523, 523, 526, 526, 542, 542], "Z": [39, 44, 44, 45, 45, 52, 52, 52, 55, 55, 67, 67, 74, 79, 79, 83, 84, 86, 86, 95, 98, 100, 100, 102, 103, 103, 115, 115, 115, 129, 148, 158, 179, 179, 184, 186, 207, 207, 217, 224, 224, 236, 244, 244, 244, 250, 480, 480, 521, 522, 527, 527, 528, 564], "A": [41, 41, 44, 44, 52, 52, 55, 55, 71, 71, 72, 72, 74, 74, 74, 74, 86, 86, 98, 98, 98, 98, 100, 100, 103, 103, 114, 114, 126, 126, 130, 130, 171, 171, 193, 193, 204, 204, 216, 216, 230, 230, 248, 248, 251, 251, 480, 480, 520, 520, 530, 530, 540, 540], "R": [41, 41, 47, 47, 49, 49, 58, 58, 61, 61, 68, 68, 70, 70, 86, 86, 88, 88, 90, 90, 95, 95, 102, 102, 104, 104, 115, 115, 121, 121, 142, 142, 183, 183, 191, 191, 200, 200, 218, 218, 228, 228, 247, 247, 248, 248, 480, 480, 520, 520, 530, 530, 542, 542]}, "dispersion_cm-1": {"(ζ, 0, 0)": {"ζ = 0": [0, 0, 0, 38, 42, 51, 52, 60, 62, 71, 77, 77, 77, 79, 80, 81, 85, 86, 88, 88, 89, 89, 95, 103, 107, 107, 108, 108, 120, 120, 123, 131, 178, 183, 188, 190, 196, 214, 226, 229, 233, 239, 241, 241, 247, 253, 473, 473, 522, 523, 526, 527, 536, 555], "ζ = 1/4*": [19, 20, 33, 38, 41, 48, 54, 60, 61, 64, 71, 76, 77, 77, 77, 84, 84, 87, 88, 88, 88, 97, 98, 102, 105, 105, 108, 108, 118, 121, 122, 126, 181, 184, 188, 190, 198, 207, 227, 231, 236, 239, 241, 241, 247, 252, 473, 473, 522, 522, 526, 527, 539, 552], "ζ = 1/2": [35, 35, 37, 37, 44, 44, 55, 55, 65, 65, 68, 68, 75, 75, 82, 82, 85, 85, 88, 88, 93, 93, 98, 98, 107, 107, 111, 111, 115, 115, 122, 122, 186, 186, 187, 187, 200, 200, 230, 230, 238, 238, 241, 241, 250, 250, 473, 473, 522, 522, 526, 526, 546, 546]}, "(ζ, ζ, 0)": {"ζ = 0": [0, 0, 0, 38, 42, 51, 52, 60, 62, 71, 77, 77, 77, 79, 80, 81, 85, 86, 88, 88, 89, 89, 95, 103, 107, 107, 108, 108, 120, 120, 123, 131, 178, 183, 188, 190, 196, 214, 226, 229, 233, 239, 241, 241, 247, 253, 473, 473, 522, 523, 526, 527, 536, 555], "ζ = 1/4*": [26, 26, 37, 41, 45, 48, 54, 58, 61, 61, 66, 70, 72, 72, 79, 82, 88, 88, 89, 92, 93, 99, 99, 101, 106, 107, 107, 109, 111, 115, 121, 122, 179, 185, 187, 189, 198, 207, 228, 235, 235, 240, 241, 241, 248, 252, 473, 473, 522, 523, 526, 526, 539, 550], "ζ = 1/2": [37, 37, 45, 45, 50, 50, 52, 52, 53, 53, 63, 63, 72, 72, 79, 79, 87, 87, 97, 97, 97, 97, 103, 103, 106, 106, 107, 107, 109, 109, 115, 115, 180, 180, 186, 186, 203, 203, 235, 235, 240, 240, 241, 241, 250, 250, 473, 473, 523, 523, 526, 526, 542, 542]}, "(0, 0, ζ)": {"ζ = 0": [0, 0, 0, 38, 51, 51, 60, 60, 64, 71, 77, 77, 77, 79, 79, 80, 85, 85, 86, 89, 89, 93, 95, 103, 107, 107, 108, 108, 108, 123, 131, 166, 178, 178, 183, 188, 196, 196, 226, 229, 233, 233, 241, 246, 247, 247, 473, 473, 522, 523, 526, 536, 536, 564], "ζ = 1/4*": [23, 23, 39, 39, 52, 52, 56, 56, 64, 64, 69, 72, 72, 73, 78, 78, 84, 93, 93, 95, 95, 95, 98, 98, 100, 100, 114, 114, 114, 126, 144, 157, 178, 178, 183, 187, 201, 201, 221, 229, 229, 232, 245, 245, 245, 246, 476, 476, 522, 522, 527, 532, 532, 564], "ζ = 1/2": [39, 44, 44, 45, 45, 52, 52, 52, 55, 55, 67, 67, 74, 79, 79, 83, 84, 86, 86, 95, 98, 100, 100, 102, 103, 103, 115, 115, 115, 129, 148, 158, 179, 179, 184, 186, 207, 207, 217, 224, 224, 236, 244, 244, 244, 250, 480, 480, 521, 522, 527, 527, 528, 564]}}, "density_of_states": {"bin_width_cm-1": 40, "percent_of_modes": [4, 23, 27, 5, 9, 10, 7, 0, 0, 0, 0, 3, 1, 10, 0]}, "mean_frequency_cm-1": 181, "mean_frequency_by_element_cm-1": {"Cs": 53, "Rb": 91, "Pd": 188, "F": 242}, "debye_temperature_of_the_mean_frequency_K": 348, "widest_gap_cm-1": 220, "branch_groups": [{"branches": 46, "range_cm-1": [0, 253], "kinetic_energy_percent": {"F": 50, "Rb": 26, "Cs": 13, "Pd": 11}}, {"branches": 2, "range_cm-1": [473, 480], "kinetic_energy_percent": {"F": 100}}, {"branches": 6, "range_cm-1": [519, 564], "kinetic_energy_percent": {"F": 82, "Pd": 18}}], "zero_point_energy_meV_per_atom": 33.7, "vibrational_free_energy_meV_per_atom": {"50 K": 33, "100 K": 27, "200 K": 3, "298 K": -30, "600 K": -176, "1000 K": -427}, "vibrational_entropy_J_per_K_mol_atoms": {"50 K": 6.4, "100 K": 15.6, "200 K": 28.6, "298 K": 37.3, "600 K": 53.9, "1000 K": 66.4}, "isochoric_heat_capacity_J_per_K_mol_atoms": {"50 K": 10.0, "100 K": 16.2, "200 K": 20.9, "298 K": 22.7, "600 K": 24.3, "1000 K": 24.7}, "isochoric_specific_heat_at_298_K_J_per_g_K": 0.405, "mean_on_site_force_constant_N_per_m": {"Cs": 25, "Rb": 47, "Pd": 413, "F": 94}, "rms_displacement_along_one_axis_at_298_K_Å": {"Cs": 0.161, "Rb": 0.13, "Pd": 0.112, "F": 0.167}, "rms_displacement_along_one_axis_at_0_K_Å": {"Cs": 0.051, "Rb": 0.05, "Pd": 0.041, "F": 0.077}, "rms_displacement_by_axis_at_298_K_Å": {"Cs": {"c": 0.182, "perpendicular to c": 0.149}, "Rb": {"c": 0.135, "perpendicular to c": 0.127}, "Pd": {"c": 0.106, "perpendicular to c": 0.115}, "F": {"c": 0.17, "perpendicular to c": 0.165}}}, "structure": {"cell": {"a": 7.552, "c": 6.399}, "sites": [["Cs", "2a", 0, 0, 0], ["Rb", "4h", 0.1749, 0.6749, 0.5], ["Pd", "2d", 0, 0.5, 0], ["F", "2b", 0, 0, 0.5], ["F", "8k", 0.3697, 0.8697, 0.2163]], "relaxed_in": "r²SCAN", "starting_structure": "a calculated one from the Materials Project"}, "ground_state": {"method": "r²SCAN", "program": "dft", "energy_above_hull_meV_per_atom": 0, "magnetic_order": "none"}, "notes_on_the_results": {"notes": ["The zone's boundary is listed only where a wave doubles the cell. The softest mode there has 76% of its kinetic energy on Cs and 13% on Rb, and moves the atoms mostly along c. Cs moves furthest."]}, "run_times": {"this_property": ["r²SCAN single point (18 atoms, 64 k-points): 21 s on 4 vCPUs (AMD EPYC).", "r²SCAN single point, 42 runs: from 13 s (18 atoms, 64 k-points) to 39 s (36 atoms, 32 k-points) on 16 vCPUs (AMD EPYC), summing to 18 min.", "r²SCAN DFPT permittivity and Born charges with their ground state (18 atoms, 48 k-points, further k-points of its own for the field's response): 22 s on 16 vCPUs (AMD EPYC).", "phonopy, phonon spectrum and thermal properties from given force constants (18 atoms): 2 s on 4 vCPUs (AMD EPYC).", "phonopy, phonon density of states from given force constants (18 atoms): 2 s on 4 vCPUs (AMD EPYC).", "phonopy, phonon dispersion from given force constants (18 atoms): 2 s on 4 vCPUs (AMD EPYC).", "Together these used 5.0 vCPU-hours."]}}